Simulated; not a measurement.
{"series": "Au adatoms on faces of Rh", "what_changes": "the face", "about": "These values are gathered from the members' own records, and the series may have further members that aren't given here. A pair of members is compared in the methods that have both. The methods disagree on it if two put it in opposite orders, each by more than any stated margin, and it's otherwise too close to tell if one is within that margin. Signs are counted likewise. A percentage is null where the mean size is within the margin. Agreement between methods doesn't show that they're right.", "quantities": [{"quantity": "barrier for hopping, in the easiest direction, in eV", "methods_and_checks": ["Plane-wave PAW in the DFT code. Sites and paths were searched on a learned potential that was corrected to each member's first method, and were converged in every semilocal one, while any hybrid's values are single points. A barrier for hopping is the highest saddle on the lowest route that was found from the adatom's lowest site to a copy of it, less that site's energy. On flat faces, mostly of metals, r²SCAN+rVV10's barriers have a median error of 26% against 87 measurements, which misses our mark of 20%."], "members": [{"member": "Rh(100)", "note": "Its own record lists a doubt.", "r²SCAN+rVV10": 0.614, "PBEsol": 0.646, "RPBE": 0.467}, {"member": "Rh(110)", "note": "Its own record lists a doubt.", "PBEsol": 0.615, "r²SCAN+rVV10": 0.55, "RPBE": 0.44}, {"member": "Rh(111)", "note": "Its own record lists a doubt.", "PBEsol": 0.139, "r²SCAN+rVV10": 0.131, "RPBE": 0.109}], "agreement": {"margin": 0.02, "all methods": {"on_each_member's_sign": {"agree": 3, "disagree": 0}, "on_each_pair's_order": {"agree": 3, "disagree": 0}}, "PBEsol against r²SCAN+rVV10": {"on_each_member's_sign": {"agree": 3, "disagree": 0}, "on_each_pair's_order": {"agree": 3, "disagree": 0}, "mean_difference": 0.035, "mean_absolute_difference_as_percent_of_the_mean_size": 8.1, "mean_absolute_difference_in_changes_between_members_as_percent_of_their_mean_size": 11.8}, "RPBE against r²SCAN+rVV10": {"on_each_member's_sign": {"agree": 3, "disagree": 0}, "on_each_pair's_order": {"agree": 3, "disagree": 0}, "mean_difference": -0.093, "mean_absolute_difference_as_percent_of_the_mean_size": 21.5, "mean_absolute_difference_in_changes_between_members_as_percent_of_their_mean_size": 25.9}}}, {"quantity": "adsorption energy, in eV", "methods_and_checks": ["Plane-wave PAW in the DFT code. Sites and paths were searched on a learned potential that was corrected to each member's first method, and were converged in every semilocal one, while any hybrid's values are single points. An adsorption energy is from the clean slab and the free atom, and is negative where the atom binds. Against 26 measured adsorption energies of metal atoms, nearly all on metals, r²SCAN+rVV10's median error is 26% (0.53 eV; always guessing the measured median gives 15%), and it binds too strongly in 21. That misses our mark of 10%."], "members": [{"member": "Rh(100)", "note": "Its own record lists a doubt.", "r²SCAN+rVV10": -3.958, "PBEsol": -3.852, "RPBE": -2.812}, {"member": "Rh(110)", "note": "Its own record lists a doubt.", "PBEsol": -4.079, "r²SCAN+rVV10": -4.084, "RPBE": -2.926}, {"member": "Rh(111)", "note": "Its own record lists a doubt.", "PBEsol": -3.373, "r²SCAN+rVV10": -3.466, "RPBE": -2.445}], "agreement": {"margin": 0.02, "all methods": {"on_each_member's_sign": {"agree": 3, "disagree": 0}, "on_each_pair's_order": {"agree": 3, "disagree": 0}}, "PBEsol against r²SCAN+rVV10": {"on_each_member's_sign": {"agree": 3, "disagree": 0}, "on_each_pair's_order": {"agree": 3, "disagree": 0}, "mean_difference": 0.068, "mean_absolute_difference_as_percent_of_the_mean_size": 1.8, "mean_absolute_difference_in_changes_between_members_as_percent_of_their_mean_size": 16.3}, "RPBE against r²SCAN+rVV10": {"on_each_member's_sign": {"agree": 3, "disagree": 0}, "on_each_pair's_order": {"agree": 3, "disagree": 0}, "mean_difference": 1.11, "mean_absolute_difference_as_percent_of_the_mean_size": 28.9, "mean_absolute_difference_in_changes_between_members_as_percent_of_their_mean_size": 22.2}}}]}